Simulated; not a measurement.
{"formula": "Eu3S4", "space_group": "I-43d", "property": "relaxed structure and formation energy", "method": {"name": "r²SCAN", "program": "dft", "known_error": "On compounds other than oxides and halides in our tests, it missed measured formation enthalpies by 0.06 eV per atom and volumes by 1.6% on average. Its competing phases and elements may have used one too. Put on one zero, their energies agreed within 0.13 meV per atom in nine of ten, but about one magnetic run in fifty ended in another state."}, "notes": ["A learned potential took the relaxation's first steps, and DFT finished it. No distortion of lower symmetry was looked for, except any that an order of spins or orbitals brings, so the crystal may be unstable against one.", "The hull is built from a list of measured and predicted phases of these elements, in the same method. Most of those were relaxed by a learned potential and then loosely by DFT, which in a few left the potential's cell as it was.", "r²SCAN can make the volume of a compound of divalent Eu 5% too small.", "r²SCAN can choose the wrong magnetic order in a metal."], "caution": "Some of these results are doubtful; see the notes after them.", "structure": {"cell": {"a": 8.576}, "sites": [["Eu", "12a", 0.375, 0, 0.25], ["S", "16c", 0.0724, 0.0724, 0.0724]], "relaxed_in": "r²SCAN", "before_relaxation": {"source": "a measured one from the Crystallography Open Database", "space_group": "I-43d", "cell": {"a": 8.527}, "sites": [["Eu", "12a", 0.375, 0, 0.25], ["S", "16c", 0.0721, 0.0721, 0.0721]]}}, "values": {"formation_energy_eV_per_atom": -2.19, "energy_above_hull_meV_per_atom": 0, "cohesive_energy_eV_per_atom": 4.81, "band_gap_eV": 0.0, "states_at_fermi_level_per_eV_per_atom": 1.49, "unenhanced_sommerfeld_coefficient_mJ_per_K2_per_mol_of_atoms": 3.51, "density_g_per_cm3": 6.15, "volume_Å3_per_atom": 22.53, "magnetic_order": "ferromagnetic", "kind_of_order_is_decided_in_this_method": true, "net_moment_μB_per_formula_unit": 19.0, "dimensions_of_bonding": 3, "is_polar": false, "nearest_neighbours_Å": {"Eu–S": 2.87}, "neighbours": {"Eu": "8 S (4 at 2.87 and 4 at 3.07 Å)", "S": "6 Eu (3 at 2.87 and 3 at 3.07 Å)"}, "lowest_mixture_of_other_formulas": [{"formula": "Eu2S3", "space_group": "I-42d", "share_of_atoms": 0.714, "formation_energy_eV_per_atom": -2.003, "structure_is_by_analogy": true}, {"formula": "EuS", "space_group": "Fm-3m", "share_of_atoms": 0.286, "formation_energy_eV_per_atom": -2.456, "structure_is_from": "the Materials Project"}], "energy_above_that_mixture_meV_per_atom": -57}, "measured": ["Measured at an unlisted temperature: a = 8.527 Å (Palazzi and Jaulmes, Materials Research Bulletin 13, 1153, 1978; COD 1525042). The relaxed volume is 1.7% larger. In the measured cell, the relaxed fractional coordinates put every atom within 0.01 Å of its measured place.", "Measured: density 6.27 g/cm³ (x-ray).", "Measured: optical gap 1.7 eV (Th3P4 type, optical absorption edge).", "Measured: volume 22.14 Å³/atom (diffraction).", "Measured: volume 20.52 Å³/atom (diffraction)."], "notes_on_the_results": {"notes": ["The states at the Fermi level are averaged over about 0.1 eV. Its bands overlap so little that this average may be what gives it most of them, so they and the Sommerfeld coefficient are only rough.", "The formation energy is relative to distorted bcc Eu (antiferromagnetic in r²SCAN) and orthorhombic S₈.", "Learned potentials relaxed some other structures of this formula and put them higher, and DFT didn't calculate them, so one may still be lower. The nearest are in space groups Pnma and I4/mmm, and are estimated to lie about 20 and 105 meV per atom higher.", "The relaxed crystal is itself among the listed phases, one from the Materials Project, and the Materials Project or the COD lists a sample in its space group.", "It has no gap, as the valence and conduction bands overlap, by at least 0.14 eV. r²SCAN puts europium's filled 4f states too high, which often closes a gap, and then makes its magnetic order unreliable. In that functional the crystal's electrons nearly fill whole bands, so the real one may well be a semiconductor."]}, "run_times": {"relaxation_and_ground_state": ["r²SCAN single point, 5 runs (14 atoms, spin-polarised): from 20 s (3×3×3 k-mesh) to 2.7 min (4×4×4 k-mesh, light settings) on 4 vCPUs (AMD EPYC), summing to 9.1 min.", "r²SCAN single point, 2 runs (14 atoms, spin-polarised): 22 s (7×7×7 k-mesh) and 57 s (6×6×6 k-mesh, light settings) on 16 vCPUs (AMD EPYC).", "r²SCAN relaxation (14 atoms, 5×5×5 k-mesh, spin-polarised, 4 steps): 39 s on 16 vCPUs (AMD EPYC).", "r²SCAN single point, 8 runs (spin-polarised): from 19 s (14 atoms, 4×4×4 k-mesh, light settings) to 2.0 min (28 atoms, 108 k-points, light settings) on 16 vCPUs (AMD EPYC), summing to 6.8 min.", "r²SCAN single point, 2 runs (14 atoms, 4×4×4 k-mesh, spin-polarised, light settings): 38 to 43 s each on 4 vCPUs (AMD EPYC).", "r²SCAN relaxation (28 atoms, 128 k-points, spin-polarised, 5 steps): 4.4 min on 16 vCPUs (AMD EPYC).", "r²SCAN single point with band energies, 3 runs (14 atoms, 7×7×7 k-mesh, spin-polarised): from 45 s (bands at 2 k-points) to 72 s (bands at 47 k-points) on 16 vCPUs (AMD EPYC), summing to 3.1 min.", "Together these used 5.0 vCPU-hours."]}}